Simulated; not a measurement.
{"formula": "Mn3Au5", "space_group": "P4/mmm", "property": "magnetic ground state among collinear orders", "method": {"name": "r²SCAN", "program": "dft", "known_error": "On metals of V to Ni other than oxides and halides in our tests, it told rightly whether a magnet has a net moment or is an antiferromagnet in 82 of 96, made strong magnets' net moments 14% too large on average, and gave moments to 13 of 22 that have no magnetic order. Its competing phases and elements may have used any of our builds. Put on one zero, their energies agreed within 0.13 meV per atom in nine of ten, but about one magnetic run in fifty ended in another state."}, "notes": ["The moments are spins alone, and a site's is that within a sphere whose radius is about 0.4 of its atom's shortest bond.", "A label such as Mn1 counts that element's sites, in the structure's order.", "The values with spin–orbit coupling rest on a further run, with no atom moved and the spins started along c. All the others leave it out.", "Plain r²SCAN's moments in the antiferromagnetic metals that we tested were about right where the measured ones are large, but 1 to 2 μB too high where those are about 2 μB or less. Plain r²SCAN also gives moments, small or large, to many metals that have no magnetic order.", "r²SCAN's large moments on Mn made several metals' volumes over 5% too large in our tests."], "caution": "Some of these results are doubtful; see the notes after them.", "values": {"magnetic_order": "antiferromagnetic", "kind_of_order_is_decided_in_this_method": true, "net_moment_μB_per_formula_unit": 0.0, "site_moments_μB": {"Mn1": [4.16, -4.16], "Mn2": [4.17, -4.17], "Au2": [0.05, -0.05], "Au3": [0.04, -0.04]}, "with_spin_orbit": {"sizes_of_spin_moments_μB": {"Mn": 4.17}}, "without_it_on_the_same_k_points": {"sizes_of_spin_moments_μB": {"Mn": 4.18}}, "list_of_orders": [{"order": "the ground state's order (spins opposed in all of the Mn2–Mn2 pairs at 3.03 Å, none of the Mn1–Mn1 pairs at 3.38 Å and none of the Mn1–Mn2 pairs at 4.94 Å)", "energy_meV_per_magnetic_atom": -52}, {"order": "spins opposed in all of the Mn2–Mn2 pairs at 3.03 Å, none of the Mn1–Mn1 pairs at 3.38 Å and half of the Mn1–Mn2 pairs at 4.94 Å", "energy_meV_per_magnetic_atom": -46}, {"order": "spins opposed in all of the Mn2–Mn2 pairs at 3.03 Å, none of the Mn1–Mn1 pairs at 3.38 Å and all of the Mn1–Mn2 pairs at 4.94 Å", "energy_meV_per_magnetic_atom": -35}, {"order": "parallel spins", "energy_meV_per_magnetic_atom": 0}]}, "structure": {"cell": {"a": 3.379, "c": 11.681}, "sites": [["Mn", "1a", 0, 0, 0], ["Mn", "2h", 0.5, 0.5, 0.3726], ["Au", "1b", 0, 0, 0.5], ["Au", "2g", 0, 0, 0.2562], ["Au", "2h", 0.5, 0.5, 0.1204]], "relaxed_in": "r²SCAN", "starting_structure": "a calculated one from the Alexandria database"}, "ground_state": {"method": "r²SCAN", "program": "dft", "energy_above_hull_meV_per_atom": 2}, "notes_on_the_results": {"notes": ["By their coarse meshes of k-points, the list's energies can be several meV off.", "Spins are opposed in all of the Mn2–Mn2 pairs at 2.98 Å and in none of the Mn1–Mn1 pairs at 3.38 Å. The spins form (001) layers 3.0 to 4.4 Å apart, three up and three down.", "This is the lowest state found from nine collinear starts. The list's distances and energies, per Mn, are from rougher runs with fewer k-points, on the structure relaxed from parallel spins. With the two compared states relaxed and with the full k-points, this state lies 51 meV per Mn below parallel spins. The list leaves out further states, from +36 up."]}}